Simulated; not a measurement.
{"formula": "CaRh2Sn2", "space_group": "P4/nmm", "property": "relaxed structure and formation energy", "method": {"name": "r²SCAN", "program": "dft", "known_error": "On alloys and other crystals with few anions or none in our tests, it missed measured formation enthalpies by 0.05 eV per atom and volumes by 1.5% on average. Its competing phases and elements may have used any of our builds. Put on one zero, their energies agreed within 0.13 meV per atom in nine of ten, but about one magnetic run in fifty ended in another state."}, "notes": ["A learned potential took the relaxation's first steps, and DFT finished it. No distortion of lower symmetry was looked for, except any that an order of spins or orbitals brings, so the crystal may be unstable against one.", "The values with spin–orbit coupling rest on a further run, with no atom moved. All the others leave it out.", "The hull is built from a list of measured and predicted phases of these elements, in the same method. Most of those were relaxed by a learned potential and then loosely by DFT, which in a few left the potential's cell as it was.", "In our tests the cohesive energies of 22 transition metals missed by 0.4 eV per atom on average, and a compound carries its elements' errors in proportion.", "The states at the Fermi level are averaged over about 0.1 eV.", "A label such as Rh1 counts that element's sites, in the structure's order.", "The formation energy is relative to fcc Ca, fcc Rh and grey Sn.", "r²SCAN puts grey tin, the reference for Sn, about 0.1 eV per atom too far below white tin, the metal (against the real difference in Mehl et al., arXiv:2010.07168). So a metal's formation energy can be about 0.1 eV too high for each Sn atom, as our fit to measured intermetallics also finds, with a wide scatter. That changes its energy above the hull only where elemental Sn is a competing phase."], "structure": {"origin_choice": 2, "cell": {"a": 4.451, "c": 10.752}, "sites": [["Ca", "2c", 0.25, 0.25, 0.2426], ["Rh", "2a", 0.75, 0.25, 0], ["Rh", "2c", 0.25, 0.25, 0.6324], ["Sn", "2b", 0.75, 0.25, 0.5], ["Sn", "2c", 0.25, 0.25, 0.8729]], "relaxed_in": "r²SCAN", "before_relaxation": {"source": "a calculated one from the Alexandria database", "space_group": "P4/nmm", "origin_choice": 2, "cell": {"a": 4.498, "c": 10.78}, "sites": [["Ca", "2c", 0.25, 0.25, 0.2417], ["Rh", "2a", 0.75, 0.25, 0], ["Rh", "2c", 0.25, 0.25, 0.6321], ["Sn", "2b", 0.75, 0.25, 0.5], ["Sn", "2c", 0.25, 0.25, 0.8726]]}}, "values": {"formation_energy_eV_per_atom": -0.658, "energy_above_hull_meV_per_atom": 0, "cohesive_energy_eV_per_atom": 4.56, "band_gap_eV": 0.0, "states_at_fermi_level_per_eV_per_atom": 0.48, "unenhanced_sommerfeld_coefficient_mJ_per_K2_per_mol_of_atoms": 1.13, "density_g_per_cm3": 7.54, "volume_Å3_per_atom": 21.3, "magnetic_order": "none", "formation_energy_with_spin_orbit_eV_per_atom": -0.655, "band_gap_with_spin_orbit_eV": 0.0, "states_at_fermi_level_with_spin_orbit_per_eV_per_atom": 0.48, "dimensions_of_bonding": 3, "is_polar": false, "nearest_neighbours_Å": {"Rh–Sn": 2.59, "Ca–Sn": 3.38}, "neighbours": {"Ca": "8 Sn (4 at 3.38 and 4 at 3.55 Å) and 8 Rh (4 at 3.42 and 4 at 3.43 Å) [1 more Sn at 3.97 Å]", "Rh1": "4 Sn at 2.61 Å, 4 Rh at 3.15 Å and 4 Ca at 3.43 Å", "Rh2": "5 Sn (1 at 2.59 and 4 at 2.64 Å) and 4 Ca at 3.42 Å", "Sn1": "4 Rh at 2.64 Å, 4 Sn at 3.15 Å and 4 Ca at 3.55 Å [distorted cuboctahedron]", "Sn2": "5 Rh (1 at 2.59 and 4 at 2.61 Å) and 4 Ca at 3.38 Å [1 more Ca at 3.97 Å]"}, "lowest_mixture_of_other_formulas": [{"formula": "Ca4Rh7Sn6", "space_group": "Im-3m", "share_of_atoms": 0.756, "formation_energy_eV_per_atom": -0.672, "structure_is_by_analogy": true}, {"formula": "CaRh4Sn6", "space_group": "I-42m", "share_of_atoms": 0.244, "formation_energy_eV_per_atom": -0.597, "structure_is_from": "OQMD"}], "energy_above_that_mixture_meV_per_atom": -4}, "notes_on_the_results": {"notes": ["Another structure of this formula, one built by analogy with a form of CaRh₂Ge₂, in space group I4/mmm, lies 22 meV per atom above the crystal.", "The relaxed crystal is itself among the listed phases, one from Alexandria.", "No lower state came from starting with parallel or opposed spins."]}, "run_times": {"relaxation_and_ground_state": ["The learned potential PET-MAD, first guess at the structure, which DFT may not use (10 atoms): 15 s on 4 vCPUs (Intel Xeon).", "r²SCAN single point, 9 runs: from 10 s (10 atoms, 144 k-points, light settings) to 40 s (20 atoms, 72 k-points, spin-polarised, light settings) on 4 vCPUs (AMD EPYC), summing to 3.1 min.", "r²SCAN single point, 2 runs (20 atoms, 72 k-points, spin-polarised, light settings): 21 to 22 s each on 16 vCPUs (AMD EPYC).", "r²SCAN relaxation, 2 runs (10 atoms, 5 steps): 8 s (196 k-points) and 14 s (384 k-points) on 16 vCPUs (AMD EPYC).", "r²SCAN single point with band energies (10 atoms, 200 k-points, bands at 121 k-points): 11 s on 16 vCPUs (AMD EPYC).", "r²SCAN single point with density of states (10 atoms, 147 k-points, 1,176-point k-mesh for the density of states): 11 s on 16 vCPUs (AMD EPYC).", "r²SCAN+SOC single point with density of states (10 atoms, 147 k-points, 1,176-point k-mesh for the density of states): 35 s on 16 vCPUs (AMD EPYC).", "Together these used 46 vCPU-minutes."]}}